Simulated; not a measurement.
{"subject": "Diffusion of one Ti adatom on bare CoSi₂(111), ending in a Si–Co–Si trilayer", "series": ["Adatoms on bare CoSi₂(111), ending in a Si–Co–Si trilayer, in which the adatom changes", "Ti adatoms on bare faces of compounds and semiconductors, in which the substrate changes"], "substrate": "The cell has Co₂₇Si₅₄ and one adatom, in 11.26 × 11.26 Å at 120°, and is 23.1 Å high. The slab was cut from the bulk crystal, with 3 Si–Co–Si trilayers. The lowest is held at the bulk's places. Its lattice constants are r²SCAN+rVV10's. The clean slab was relaxed in each semilocal method, also from one random shake, which found nothing lower by over 0.02 eV.", "method": {"r²SCAN+rVV10": "Plane-wave PAW in the DFT code, with a cutoff of 510 eV (the middle of a smooth one), 3 × 3 k-points centred on Γ, Gaussian smearing of 0.15 eV extrapolated to zero, and a dipole correction. Spin is collinear, with a free moment. Each site and saddle is converged to 0.03 eV/Å on DFT's own forces, and each saddle's DFT curvature along its path is negative or nearly zero, unless a doubt says otherwise. Forces had an SCF tolerance of 1e-6 eV an atom, which is looser than the default. Each energy had the default, and the program's search for lower electronic states.", "rev-vdW-DF2": "Converged in the same way in the same cell, with a cutoff of 420 eV. Its points began at r²SCAN+rVV10's, and it had no search of its own for other sites or paths.", "RPBE": "Converged in the same way in the same cell, with a cutoff of 420 eV. Its points began at r²SCAN+rVV10's, and it had no search of its own for other sites or paths.", "search": "The learned potential PET-OMat-S v1.0.0, corrected to this case's 13 r²SCAN+rVV10 points, proposed the structures. From 7 unlike places it found 2 sites and traced 2 paths between sites. Exchange with the surface's atoms isn't covered. Every energy here is DFT's, but which sites a saddle joins, and the stability of each point in other directions, rest on that corrected potential.", "left_out": "The energies have no zero-point or thermal part, and no spin–orbit coupling. The cell is neutral, and the surface has no defects but those named."}, "known_errors": ["Against 87 measured barriers on flat faces, mostly of metals, r²SCAN+rVV10's median error is 26% (0.08 eV), more often too high than too low, which misses our mark of 20%. Between cases that share an adatom or a substrate and differ by over 0.1 eV, it has the right order in 169 of 186 pairs, with a mean error of 47% of the mean difference. The measurements have errors too, and those of different laboratories sometimes differ severalfold. Only 9 of them aren't on metals (Ge(001), Si(001), TiO2(110), graphene), and there the median error is 31% (0.09 eV), or 26% in PBEsol.", "Against 26 measured adsorption energies of metal atoms, nearly all on metals, r²SCAN+rVV10's median error is 26% (0.53 eV; always guessing the measured median gives 15%), and it binds too strongly in 21. That misses our mark of 10%.", "A harder search from other starts, begun on another potential, was made for 19 random cases of this sort (4 slower ones, on the less symmetric faces above all, had not ended, and may do worse). It changed 1 of 18 barriers by over 0.03 eV (+0.12 eV), and 3 more had a value in only one of the searches. Rearranged structures are only met by chance, and it met one over 0.1 eV below the usual search's lowest in 4 of those cases. In one its lowest site was 0.1 eV (3%) lower.", "Thicker or wider slabs of this sort weren't tried with an adatom."], "meanings": "An adsorption energy is from the clean slab and the free atom, and is negative where the atom binds. A barrier for hopping is the highest saddle on the lowest route that was found from the adatom's lowest site to a copy of it, less that site's energy. A structure counts as rearranged, and not as a site, if an atom of the slab has left its place, or if the adatom lies over 2 Å below where it would touch the slab from above (by covalent radii).", "energies_eV": {"barrier for hopping, in the easiest direction": {"r²SCAN+rVV10": 1.73, "rev-vdW-DF2": 1.537, "RPBE": 1.612}, "adsorption energy": {"r²SCAN+rVV10": -6.476, "rev-vdW-DF2": -6.531, "RPBE": -6.009}}, "agreement_between_methods": ["The barrier for hopping spans 0.193 eV among these 3 methods, or 12% of their mean size.", "The adsorption energy spans 0.522 eV among these 3 methods, or 8% of their mean size.", "They agree on the sign of each energy that more than one of them gives."], "rates_per_second": {"about": "At 25, 100, 250 and 400 °C, for crossing one copy of that saddle from the site that its barrier counts from, by transition-state theory with no tunnelling or recrossing. Every method takes r²SCAN+rVV10's prefactors, which treat the adatom alone, on a held slab, as a quantum harmonic oscillator. The prefactors haven't been checked against measurements, and an error of 0.1 eV in a barrier changes a rate 49-fold at 25 °C and 5.6-fold at 400 °C.", "hopping, in the easiest direction": {"prefactor": "7.8e12, 7.6e12, 7.5e12, 7.5e12 (from vibrations of 7.2, 7.2 and 7.9 THz at the site, and 6.5 and 8.6 THz across the saddle)", "r²SCAN+rVV10": "4.4e-17, 3.3e-11, 1.6e-4, 8.3e-1", "rev-vdW-DF2": "8.1e-14, 1.3e-8, 1.2e-2, 2.3e1", "RPBE": "4.4e-15, 1.3e-9, 2.2e-3, 6.4e0", "fastest_over_slowest": "1.8e3, 4.0e2, 72, 28"}}, "routes_in_r²SCAN+rVV10": {"barrier for hopping, in the easiest direction": "Routes of this height span the whole plane. On the corrected potential one of them has 2 moves, of 2.2 and 2.2 Å, and advances by (-3.8, 0.0) Å."}, "sites_and_saddles_in_r²SCAN+rVV10": {"lowest site": {"nearest_neighbours_A": "1 Si at 2.47, 3 Si at 2.48, 3 Co at 2.58", "height_over_the_clean_slab's_outermost_atom_A": 0.9, "most_displaced_atom_of_the_slab": "Si, by 0.22 Å", "adatom's_Bader_charge_e": 1.31, "adatom's_Hirshfeld_moment_muB": 0.0, "change_in_the_work_function_eV": -0.71, "atoms_around_the_adatom_A": "Ti 0.00 0.00 0.00; Si 0.00 0.00 -2.47; Si -2.04 1.18 -0.78; Si 0.00 -2.35 -0.78; Si 2.04 1.18 -0.78; Co 1.83 -1.06 -1.48; Co -1.83 -1.06 -1.48; Co 0.00 2.11 -1.48"}, "saddle of the hop": {"energy_over_the_lowest_site_eV": 1.73, "nearest_neighbours_A": "1 Co at 2.10", "height_over_the_clean_slab's_outermost_atom_A": 1.31, "most_displaced_atom_of_the_slab": "Si, by 0.16 Å", "adatom's_Bader_charge_e": 1.18, "adatom's_Hirshfeld_moment_muB": 0.0, "change_in_the_work_function_eV": -1.04, "adatom's_rough_share_of_the_motion_along_the_path": 0.89, "atoms_around_the_adatom_A": "Ti 0.00 0.00 0.00; Co -0.54 -0.31 -2.00; Si -0.61 1.99 -1.32; Si 1.42 -1.53 -1.32; Si -2.42 -1.40 -1.23; Si 1.33 0.77 -2.81; Co 1.34 2.90 -1.95; Co 3.19 -0.29 -1.95; Si -2.43 0.77 -2.78; Si -0.55 -2.49 -2.78; Si 3.25 1.87 -1.30"}, "other site 1": {"energy_over_the_lowest_site_eV": 1.587, "nearest_neighbours_A": "1 Co at 2.09", "height_over_the_clean_slab's_outermost_atom_A": 1.33, "most_displaced_atom_of_the_slab": "Si, by 0.16 Å", "adatom's_Bader_charge_e": 1.19, "adatom's_Hirshfeld_moment_muB": 0.0, "change_in_the_work_function_eV": -1.03, "atoms_around_the_adatom_A": "Ti 0.00 0.00 0.00; Co 0.00 0.00 -2.09; Si 1.93 -1.12 -1.30; Si 0.00 2.24 -1.30; Si -1.94 -1.12 -1.30; Si 1.88 1.09 -2.81; Si -1.88 1.09 -2.81; Si 0.00 -2.17 -2.81"}}, "clean_surface": {"work_function_eV": {"r²SCAN+rVV10": 5.36, "rev-vdW-DF2": 5.28, "RPBE": 5.04}}, "free_atom": {"moment_muB": {"r²SCAN+rVV10": 4.0, "rev-vdW-DF2": 3.5, "RPBE": 3.7}, "note": "Each is that method's lowest state, while the real atom has 2 unpaired electrons (by ASE's table)."}, "run_times": ["r²SCAN+rVV10 relaxation of a clean slab (81 atoms): 831 s on 16 vCPUs (AMD EPYC).", "search for sites and paths on the learned potential PET-OMat-S v1.0.0 (82 atoms): 75 s on 8 vCPUs (Intel Xeon).", "r²SCAN+rVV10 single points that steer the search in the DFT code, 3 runs (82 atoms): 12 to 22 s each on one H100.", "search for sites and paths on the learned potential PET-OMat-S v1.0.0, corrected to the DFT points so far, 3 runs (82 atoms): 93 to 220 s each on 8 vCPUs (AMD EPYC, Intel Xeon).", "r²SCAN+rVV10 points that settle a minimum, and its search for lower states, in the DFT code, 2 runs (82 atoms): 39 to 42 s each on one H100.", "r²SCAN+rVV10 points that settle a saddle, and its search for lower states, in the DFT code (82 atoms): 58 s on one H100.", "r²SCAN+rVV10 single point of a clean slab, with the search for lower states, in the DFT code (81 atoms): 349 s on 16 vCPUs (AMD EPYC).", "r²SCAN+rVV10 states of a free atom in the DFT code (1 atoms): 75 s on 8 vCPUs (AMD EPYC).", "r²SCAN+rVV10 single points for the adatom's vibrations in the DFT code, 2 runs (82 atoms): 21 s each on one H100.", "rev-vdW-DF2 relaxation of a clean slab, 2 runs (81 atoms): 42 to 301 s each on 16 vCPUs (AMD EPYC).", "rev-vdW-DF2 single point of a clean slab, with the search for lower states, in the DFT code (81 atoms): 312 s on 16 vCPUs (AMD EPYC).", "rev-vdW-DF2 states of a free atom in the DFT code (1 atoms): 72 s on 8 vCPUs (AMD EPYC).", "rev-vdW-DF2 points that settle a minimum, and its search for lower states, in the DFT code (82 atoms): 48 s on one H100.", "rev-vdW-DF2 points that settle a saddle, and its search for lower states, in the DFT code (82 atoms): 54 s on one H100.", "RPBE relaxation of a clean slab, 2 runs (81 atoms): 31 to 265 s each on 16 vCPUs (AMD EPYC, Intel Xeon).", "RPBE single point of a clean slab, with the search for lower states, in the DFT code (81 atoms): 216 s on 16 vCPUs (AMD EPYC).", "RPBE states of a free atom in the DFT code (1 atoms): 65 s on 8 vCPUs (AMD EPYC).", "RPBE points that settle a minimum, and its search for lower states, in the DFT code (82 atoms): 26 s on one H100.", "RPBE points that settle a saddle, and its search for lower states, in the DFT code (82 atoms): 53 s on one H100."]}